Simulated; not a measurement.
{"formula": "TcH3C2O2Cl2", "space_group": "P-1", "property": "infrared spectrum", "method": {"name": "r²SCAN+rVV10, from the harmonic vibrations at Γ and the Born charges, with those charges from Berry phases, and with the electronic permittivity in HSE06", "program": "dft", "known_error": "In our tests of r²SCAN on 200 measured infrared and Raman lines of 41 crystals, half of the frequencies were within 1.6% and nine in ten within 7%, soft ones worst, but no intensity was compared with a measurement; none of those tests was on a magnet."}, "notes": ["By symmetry, the optical modes are 30Ag, seen in Raman spectra alone; and 27Au, seen in infrared spectra alone.", "Only a few kinds of bond are examined in naming a mode's motion, so it may also stretch others.", "The lines are at their harmonic, transverse frequencies. Stability away from Γ wasn't calculated. Intensities are areas, averaged over directions and for a mole of the formula as it's written. A relative one has the largest as 100, and is null where symmetry forbids the line. Only the main shares of the kinetic energy are given.", "Harmonic stretches of bonds to H lie several per cent above the real ones.", "The remaining notes are on the crystal's structure and ground state.", "Without a U, the gap in r²SCAN+rVV10 of a compound with moments on an open d shell can be several times too narrow.", "r²SCAN+rVV10 can choose the wrong magnetic order, or give one to a crystal that really has none."], "caution": "Some of these results are doubtful; see the notes after them.", "values": {"infrared_active_lines": 27, "strongest_line_cm-1": 1451, "its_intensity_km_per_mol": 389, "total_intensity_km_per_mol": 2323, "highest_polar_longitudinal_frequency_cm-1": 3158, "lines": [{"frequency_cm-1": 74, "symmetry": "Ag", "relative_intensity": null, "raman_active": true, "kinetic_energy": "Cl 72%, O 17%"}, {"frequency_cm-1": 79, "symmetry": "Ag", "relative_intensity": null, "raman_active": true, "kinetic_energy": "Cl 58%"}, {"frequency_cm-1": 81, "symmetry": "Au", "relative_intensity": 0, "raman_active": false, "kinetic_energy": "Cl 84%"}, {"frequency_cm-1": 107, "symmetry": "Ag", "relative_intensity": null, "raman_active": true, "kinetic_energy": "Cl 63%, Tc 23%"}, {"frequency_cm-1": 123, "symmetry": "Ag", "relative_intensity": null, "raman_active": true, "kinetic_energy": "Cl 67%, Tc 17%, O 15%"}, {"frequency_cm-1": 128, "symmetry": "Au", "relative_intensity": 11, "raman_active": false, "kinetic_energy": "Cl 67%"}, {"frequency_cm-1": 131, "symmetry": "Au", "relative_intensity": 2, "raman_active": false, "kinetic_energy": "C 57%, H 17%"}, {"frequency_cm-1": 140, "symmetry": "Ag", "relative_intensity": null, "raman_active": true, "kinetic_energy": "Cl 42%, C 24%, O 17%"}, {"frequency_cm-1": 147, "symmetry": "Au", "relative_intensity": 2, "raman_active": false, "kinetic_energy": "Cl 69%, Tc 19%"}, {"frequency_cm-1": 153, "symmetry": "Ag", "relative_intensity": null, "raman_active": true, "kinetic_energy": "C 62%, H 21%"}, {"frequency_cm-1": 164, "symmetry": "Au", "relative_intensity": 1, "raman_active": false, "kinetic_energy": "Cl 94%"}, {"frequency_cm-1": 191, "symmetry": "Au", "relative_intensity": 2, "raman_active": false, "kinetic_energy": "C 39%, Tc 32%"}, {"frequency_cm-1": 195, "symmetry": "Ag", "relative_intensity": null, "raman_active": true, "kinetic_energy": "Cl 90%"}, {"frequency_cm-1": 212, "symmetry": "Ag", "relative_intensity": null, "raman_active": true, "kinetic_energy": "H 78%", "motion": "bends C₂H₃O₂ groups"}, {"frequency_cm-1": 226, "symmetry": "Ag", "relative_intensity": null, "raman_active": true, "kinetic_energy": "O 54%, C 18%", "motion": "turns C₂H₃O₂ groups"}, {"frequency_cm-1": 234, "symmetry": "Au", "relative_intensity": 2, "raman_active": false, "kinetic_energy": "H 95%", "motion": "bends C₂H₃O₂ groups"}, {"frequency_cm-1": 239, "symmetry": "Au", "relative_intensity": 1, "raman_active": false, "kinetic_energy": "O 82%", "motion": "turns C₂H₃O₂ groups"}, {"frequency_cm-1": 259, "symmetry": "Au", "relative_intensity": 0, "raman_active": false, "kinetic_energy": "O 57%, C 19%"}, {"frequency_cm-1": 270, "symmetry": "Ag", "relative_intensity": null, "raman_active": true, "kinetic_energy": "Tc 45%, O 30%"}, {"frequency_cm-1": 277, "symmetry": "Ag", "relative_intensity": null, "raman_active": true, "kinetic_energy": "O 53%, Tc 33%"}, {"frequency_cm-1": 289, "symmetry": "Ag", "relative_intensity": null, "raman_active": true, "kinetic_energy": "Tc 50%, Cl 43%"}, {"frequency_cm-1": 292, "symmetry": "Ag", "relative_intensity": null, "raman_active": true, "kinetic_energy": "O 44%, C 31%, H 19%", "motion": "turns C₂H₃O₂ groups"}, {"frequency_cm-1": 321, "symmetry": "Au", "relative_intensity": 12, "raman_active": false, "kinetic_energy": "Cl 86%"}, {"frequency_cm-1": 342, "symmetry": "Ag", "relative_intensity": null, "raman_active": true, "kinetic_energy": "Tc 47%, Cl 47%"}, {"frequency_cm-1": 344, "symmetry": "Au", "relative_intensity": 26, "raman_active": false, "kinetic_energy": "O 37%, C 24%, H 16%"}, {"frequency_cm-1": 365, "symmetry": "Ag", "relative_intensity": null, "raman_active": true, "kinetic_energy": "C 42%, O 33%", "motion": "shifts C₂H₃O₂ groups"}, {"frequency_cm-1": 369, "symmetry": "Au", "relative_intensity": 59, "raman_active": false, "kinetic_energy": "Cl 52%, Tc 41%"}, {"frequency_cm-1": 385, "symmetry": "Ag", "relative_intensity": null, "raman_active": true, "kinetic_energy": "Cl 48%, Tc 43%"}, {"frequency_cm-1": 409, "symmetry": "Au", "relative_intensity": 32, "raman_active": false, "kinetic_energy": "Tc 35%, C 34%, O 22%", "motion": "shifts C₂H₃O₂ groups"}, {"frequency_cm-1": 592, "symmetry": "Ag", "relative_intensity": null, "raman_active": true, "kinetic_energy": "O 74%, H 16%", "motion": "bends C₂H₃O₂ groups"}, {"frequency_cm-1": 606, "symmetry": "Ag", "relative_intensity": null, "raman_active": true, "kinetic_energy": "C 49%, H 31%, O 20%", "motion": "bends C₂H₃O₂ groups"}, {"frequency_cm-1": 607, "symmetry": "Au", "relative_intensity": 1, "raman_active": false, "kinetic_energy": "O 75%", "motion": "bends C₂H₃O₂ groups"}, {"frequency_cm-1": 615, "symmetry": "Au", "relative_intensity": 2, "raman_active": false, "kinetic_energy": "C 44%, H 28%, O 28%", "motion": "bends C₂H₃O₂ groups"}, {"frequency_cm-1": 681, "symmetry": "Au", "relative_intensity": 61, "raman_active": false, "kinetic_energy": "O 70%, C 24%", "motion": "bends C₂H₃O₂ groups"}, {"frequency_cm-1": 690, "symmetry": "Ag", "relative_intensity": null, "raman_active": true, "kinetic_energy": "O 71%, C 23%", "motion": "bends C₂H₃O₂ groups"}, {"frequency_cm-1": 963, "symmetry": "Au", "relative_intensity": 0, "raman_active": false, "kinetic_energy": "O 59%, C 31%", "motion": "stretches C–C"}, {"frequency_cm-1": 971, "symmetry": "Ag", "relative_intensity": null, "raman_active": true, "kinetic_energy": "O 59%, C 31%", "motion": "stretches C–C"}, {"frequency_cm-1": 1030, "symmetry": "Ag", "relative_intensity": null, "raman_active": true, "kinetic_energy": "H 61%, C 24%, O 15%", "motion": "bends C₂H₃O₂ groups"}, {"frequency_cm-1": 1040, "symmetry": "Au", "relative_intensity": 4, "raman_active": false, "kinetic_energy": "H 63%, C 24%", "motion": "bends C₂H₃O₂ groups"}, {"frequency_cm-1": 1049, "symmetry": "Au", "relative_intensity": 14, "raman_active": false, "kinetic_energy": "H 54%, C 44%", "motion": "bends C₂H₃O₂ groups"}, {"frequency_cm-1": 1052, "symmetry": "Ag", "relative_intensity": null, "raman_active": true, "kinetic_energy": "H 53%, C 45%", "motion": "bends C₂H₃O₂ groups"}, {"frequency_cm-1": 1360, "symmetry": "Au", "relative_intensity": 22, "raman_active": false, "kinetic_energy": "H 78%, C 18%", "motion": "bends C₂H₃O₂ groups"}, {"frequency_cm-1": 1368, "symmetry": "Ag", "relative_intensity": null, "raman_active": true, "kinetic_energy": "H 80%, C 17%", "motion": "bends C₂H₃O₂ groups"}, {"frequency_cm-1": 1395, "symmetry": "Au", "relative_intensity": 90, "raman_active": false, "kinetic_energy": "H 61%, C 27%", "motion": "bends C₂H₃O₂ groups"}, {"frequency_cm-1": 1414, "symmetry": "Ag", "relative_intensity": null, "raman_active": true, "kinetic_energy": "H 56%, C 30%", "motion": "bends C₂H₃O₂ groups"}, {"frequency_cm-1": 1445, "symmetry": "Ag", "relative_intensity": null, "raman_active": true, "kinetic_energy": "C 66%, O 21%", "motion": "stretches C–O"}, {"frequency_cm-1": 1451, "symmetry": "Au", "relative_intensity": 100, "raman_active": false, "kinetic_energy": "H 56%, C 33%", "motion": "bends C₂H₃O₂ groups"}, {"frequency_cm-1": 1454, "symmetry": "Ag", "relative_intensity": null, "raman_active": true, "kinetic_energy": "H 83%", "motion": "bends C₂H₃O₂ groups"}, {"frequency_cm-1": 1462, "symmetry": "Au", "relative_intensity": 97, "raman_active": false, "kinetic_energy": "H 44%, C 43%"}, {"frequency_cm-1": 1487, "symmetry": "Ag", "relative_intensity": null, "raman_active": true, "kinetic_energy": "H 47%, C 42%"}, {"frequency_cm-1": 1507, "symmetry": "Au", "relative_intensity": 46, "raman_active": false, "kinetic_energy": "C 48%, H 38%", "motion": "stretches C–O antisymmetrically"}, {"frequency_cm-1": 3039, "symmetry": "Au", "relative_intensity": 3, "raman_active": false, "kinetic_energy": "H 97%", "motion": "stretches C–H symmetrically"}, {"frequency_cm-1": 3041, "symmetry": "Ag", "relative_intensity": null, "raman_active": true, "kinetic_energy": "H 97%", "motion": "stretches C–H symmetrically"}, {"frequency_cm-1": 3112, "symmetry": "Au", "relative_intensity": 3, "raman_active": false, "kinetic_energy": "H 91%", "motion": "stretches C–H antisymmetrically"}, {"frequency_cm-1": 3113, "symmetry": "Ag", "relative_intensity": null, "raman_active": true, "kinetic_energy": "H 91%", "motion": "stretches C–H antisymmetrically"}, {"frequency_cm-1": 3157, "symmetry": "Ag", "relative_intensity": null, "raman_active": true, "kinetic_energy": "H 90%", "motion": "stretches C–H antisymmetrically"}, {"frequency_cm-1": 3158, "symmetry": "Au", "relative_intensity": 3, "raman_active": false, "kinetic_energy": "H 90%", "motion": "stretches C–H antisymmetrically"}]}, "structure": {"cell": {"a": 6.096, "b": 6.379, "c": 8.077, "alpha": 111.21, "beta": 97, "gamma": 108.58}, "sites": [["Tc", "2i", 0.1638, 0.0239, 0.4586], ["H", "2i", 0.2379, 0.7792, -0.031], ["H", "2i", 0.5219, 0.7583, 0.9555], ["H", "2i", 0.3416, 0.6225, 0.0777], ["C", "2i", 0.2158, 0.432, 0.7895], ["C", "2i", 0.3398, 0.6641, 0.9578], ["O", "2i", 0.0068, 0.6922, 0.2401], ["O", "2i", 0.3324, 0.3535, 0.6783], ["Cl", "2i", 0.135, 0.2025, 0.2613], ["Cl", "2i", 0.355, 0.8554, 0.6101]], "relaxed_in": "r²SCAN+rVV10", "starting_structure": "a measured one from the Crystallography Open Database"}, "ground_state": {"method": "r²SCAN+rVV10", "program": "dft", "energy_above_hull_meV_per_atom": 75, "magnetic_order": "antiferromagnetic"}, "notes_on_the_results": {"notes": ["Those differ slightly, which adds to the error of any difference between the runs, and can by itself fail a check.", "The field's k-mesh was a little too coarse. So HSE06's response is corrected by half of the change that PBEsol+U shows from that mesh to a converged one, since HSE06's electronic permittivity changed by about that share in our tests. Uncorrected, the mean electronic permittivity is 3.43. In our tests HSE06's electronic permittivity was 5% below the measured one in MnO, and 7 to 25% below PBEsol+U's in four oxides.", "The second strongest line, at 1462 cm⁻¹, is 97% as strong as the strongest, so a small error could make them change places.", "The Born charges, as means over directions and each element's atoms, are 2.70 for Tc, 0.12 for H, 0.64 for C, −1.26 for O and −0.91 for Cl. A line's dipole needn't follow from the mean Born charges, since their principal values run from 1.80 to 3.41 for Tc, from −0.70 to 2.41 for C, from −2.31 to −0.36 for O and from −2.20 to −0.24 for Cl."]}, "run_times": {"this_property": ["r²SCAN+rVV10 finite-difference Γ-point phonons with their ground state (40 atoms, 36 k-points, spin-polarised): 22 min on 16 vCPUs (AMD EPYC).", "r²SCAN+rVV10 single point with Berry-phase polarisation, 61 runs (40 atoms, 60 k-points, spin-polarised): 19 to 73 s each on 16 vCPUs, summing to 49 min.", "HSE06 single point (40 atoms, 12 k-points, spin-polarised): 45 s on 16 vCPUs (AMD EPYC).", "HSE06 DFPT permittivity and Born charges with their ground state (40 atoms, 12 k-points, spin-polarised): 53 min on 32 vCPUs (AMD EPYC).", "PBEsol+U single point, 3 runs (40 atoms, spin-polarised): from 10 s (24 k-points) to 23 s (80 k-points) on 16 vCPUs (AMD EPYC), summing to 44 s.", "PBEsol+U search for the lowest filling of the orbitals (40 atoms, 6 k-points, spin-polarised, light settings): 28 s on 4 vCPUs (AMD EPYC).", "PBEsol+U single point with band energies, 3 runs (40 atoms, 80 k-points, spin-polarised): from 28 s (bands at 15 k-points) to 61 s (bands at 111 k-points) on 16 vCPUs (AMD EPYC), summing to 2.1 min.", "PBEsol+U DFPT permittivity and Born charges with their ground state (40 atoms, 12 k-points, spin-polarised): 2.5 min on 16 vCPUs (AMD EPYC).", "PBEsol+U DFPT permittivity and Born charges with their ground state (40 atoms, 36 k-points, further k-points of its own for the field's response, spin-polarised): 76 s on 16 vCPUs (AMD EPYC).", "Together these used 49 vCPU-hours."]}}